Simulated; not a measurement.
{"conductor": "WSi2 (C11b)", "boundary": "(311) twin boundary", "disorientation_deg": 40, "series": ["The resistance of grain boundaries in WSi2 (C11b): twins by 180° about the boundary's normal", "The resistance of the (311) twin boundary in C11b conductors"], "method": "Landauer transmission at zero bias between two semi-infinite perfect crystals, from plane-wave PAW DFT in our DFT code, in r²SCAN, PBEsol, LAK (the meta-GGA of Lebeda, Aschebrock and Kümmel) and PBEsol+SOC (with spin–orbit coupling), all on one structure. The junction's potential comes from a slab of 407 atoms, with about 25 Å or more of each crystal, k-points that span 57 Å or more, Fermi–Dirac occupations at 300 K and no search for lower electronic states. Each crystal's potential comes from a bulk run of its own. The plane waves fade out smoothly around 330 eV in r²SCAN, 330 eV in PBEsol, 570 eV in LAK and 330 eV in PBEsol+SOC. The conductance per area, G, is averaged over the electrons' energies at 300 K, with the atoms at rest, and is summed over 853 inequivalent k-points in r²SCAN, which the program refined. With G₁ and G₂ the perfect crystals' ballistic conductances, the specific resistance is 1/G − (1/G₁ + 1/G₂)/2, a formula that takes the arriving electrons' directions to be randomised. 1 fΩ m² is 10⁻¹⁵ Ω m². In r²SCAN, PBEsol, LAK and PBEsol+SOC we left out the program's second self-consistent run, at 300 K and on refined k-points.", "structure_found_by": "The clean boundary is flat, ordered and at 0 K. 5,822 trials on interatomic potentials, ranked by the learned potential PET-MAD, proposed its forms, at the crystal's own composition. r²SCAN relaxed the best in a periodic bicrystal, whose boundaries are about 12 Å apart, and this is the lowest that ended soundly, or the simplest that ties with it. It was then set between two perfect crystals at r²SCAN's lattice, which were held at the offset of that bicrystal's grains, and r²SCAN relaxed the 19 Å between them again, in a slab with about 7 Å or more of each.", "tests": "On 15 ordered grain boundaries in 11 conductors, 25 Å of each crystal in the slab changed the resistance by at most 0.5%. Relaxing a region about 10 Å thicker around each of those boundaries changed its resistance by at most 2%. As a second code, SIESTA with TBtrans repeated 200 of our smaller ordered boundaries in PBEsol, on the same structures and by the same formula. Of those, 95 had a guest, and 183 were drawn at random. It gave no result on 2 more. Our DFT code's whole resistance differed from SIESTA's by a median 1.3%, and by at most 20%.", "lab_check": "We found no usable measurement of the resistance of a boundary or fault in such a compound. On elemental metals' clean boundaries this method missed its lab check, as in earlier studies, since real polycrystals resisted up to several times as much.", "doubts": ["Some of these results are doubtful; see the notes after them."], "results": {"r²SCAN": {"specific_resistance_fOhm_m2": 14.7, "conductance_per_fOhm_m2": 0.0453, "perfect_crystal's_ballistic_conductance_per_fOhm_m2": 0.135, "percent_of_channels_reflected": 66.4, "program's_estimate_of_the_k_sum's_error_in_the_conductance_percent": 0.7}, "PBEsol": {"specific_resistance_fOhm_m2": 14.6, "conductance_per_fOhm_m2": 0.04623, "perfect_crystal's_ballistic_conductance_per_fOhm_m2": 0.142, "percent_of_channels_reflected": 67.4, "program's_estimate_of_the_k_sum's_error_in_the_conductance_percent": 0.8}, "LAK": {"specific_resistance_fOhm_m2": 15.1, "conductance_per_fOhm_m2": 0.04406, "perfect_crystal's_ballistic_conductance_per_fOhm_m2": 0.131, "percent_of_channels_reflected": 66.4, "program's_estimate_of_the_k_sum's_error_in_the_conductance_percent": 0.7}, "PBEsol+SOC": {"specific_resistance_fOhm_m2": 15.5, "conductance_per_fOhm_m2": 0.04374, "perfect_crystal's_ballistic_conductance_per_fOhm_m2": 0.136, "percent_of_channels_reflected": 67.9, "program's_estimate_of_the_k_sum's_error_in_the_conductance_percent": 0.8}}, "range_across_methods_as_percent_of_their_mean": 6.2, "resistivity_that_one_such_boundary_across_a_line_every_10_nm_would_add_uOhm_cm": {"r²SCAN": 147, "PBEsol": 146, "LAK": 151, "PBEsol+SOC": 155}, "copper_calculated_likewise": {"boundary": "Σ5 (210)[001] symmetric tilt boundary", "specific_resistance_fOhm_m2": {"r²SCAN": 0.142, "PBEsol": 0.14, "LAK": 0.146}, "this_boundary's_over_that": {"r²SCAN": 100, "PBEsol": 100, "LAK": 100}}, "the_boundary": {"about": "In r²SCAN, for the clean boundary in the periodic bicrystal. A bond joins unlike atoms within 3.27 Å. An atom is disturbed if its neighbours lie, as a root mean square, over a tenth of the shortest bond from their places in either grain.", "lattice_constants_A": [3.212, 3.212, 7.804], "energy_J_m2": 2.216, "excess_volume_A3_per_A2": 0.34, "repeat's_area_A2": 79.9, "the_boundary's_plane_is": "no mirror or glide plane", "disturbed_atoms_per_nm2": 43.8, "net_bonds_missing_per_nm2": 16.3, "shortest_distances_A": {"bicrystal": {"Si–Si": 2.42, "Si–W": 2.43, "W–W": 2.67}, "bulk": {"Si–Si": 2.58, "Si–W": 2.61, "W–W": 3.21}}}, "its_electrons": {"method": "r²SCAN", "percent_reflected_at_0.15_eV_below_the_Fermi_level_at_it_and_0.15_eV_above": [69, 66, 79], "least_and_most_Bader_charge_e": {"between_the_crystals": {"Si": [-0.22, 0.06], "W": [-0.1, 0.34]}, "in_the_lower_crystal": {"Si": -0.04, "W": 0.08}}}, "structure": {"repeat_in_the_plane_A": [[8.4388, 0.0, 0.0], [3.6668, 9.4709, 0.0]], "lower_crystal": {"fills_the_heights_below_A": 3.103, "vectors_A": [[-8.4388, 0.0, 0.0], [-3.6668, -9.4709, 0.0], [-5.4416, -3.3385, 0.5036]], "atoms_A": [["W", 11.659, 0.484, 5.538], ["Si", 9.243, 1.419, 5.875], ["Si", 6.859, 2.342, 6.207]]}, "atoms_between_A": [["Si", 6.853, 3.433, 3.184], ["Si", 7.47, 8.641, 3.356], ["W", 4.442, 4.366, 3.523], ["Si", 1.414, 0.096, 3.691], ["Si", 10.468, 5.302, 3.861], ["W", 7.438, 1.033, 4.022], ["Si", 8.077, 6.226, 4.193], ["Si", 5.024, 1.966, 4.367], ["W", 5.662, 7.164, 4.52], ["Si", 2.636, 2.891, 4.698], ["Si", 3.247, 8.098, 4.875], ["W", 8.66, 3.824, 5.027], ["Si", 9.3, 9.026, 5.201], ["Si", 6.246, 4.759, 5.373], ["W", 3.218, 0.496, 5.524], ["Si", 3.854, 5.688, 5.714], ["Si", 0.803, 1.423, 5.881], ["W", 9.882, 6.625, 6.015], ["Si", 6.859, 2.345, 6.216], ["Si", 7.463, 7.552, 6.369], ["W", 4.437, 3.282, 6.55], ["Si", 5.071, 8.474, 6.708], ["Si", 2.025, 4.222, 6.885], ["W", 11.102, 9.417, 7.035], ["Si", 8.075, 5.145, 7.224], ["Si", 5.03, 0.877, 7.389], ["W", 5.66, 6.076, 7.522], ["Si", 2.625, 1.815, 7.706], ["Si", 3.239, 7.014, 7.932], ["W", 8.659, 2.732, 8.055], ["Si", 9.284, 7.926, 8.2], ["Si", 6.259, 3.662, 8.392], ["W", 6.88, 8.896, 8.496], ["Si", 3.839, 4.634, 8.766], ["Si", 0.809, 0.356, 8.904], ["W", 9.839, 5.535, 8.99], ["Si", 6.87, 1.28, 9.3], ["Si", 7.47, 6.468, 9.409], ["W", 4.441, 2.193, 9.55], ["Si", 5.037, 7.325, 9.714], ["Si", 2.029, 3.168, 9.901], ["W", 11.084, 8.356, 10.024], ["Si", 8.05, 4.121, 10.254], ["Si", 8.663, 9.285, 10.298], ["W", 5.682, 4.922, 10.483], ["Si", 2.661, 0.775, 10.7], ["W", 8.673, 1.693, 11.13], ["Si", 9.32, 6.895, 11.234], ["W", 6.861, 7.887, 11.403], ["Si", 3.478, 6.22, 11.442], ["Si", 6.197, 2.334, 11.486], ["Si", 4.522, 8.82, 11.655], ["Si", 3.747, 3.585, 11.727], ["W", 9.97, 4.617, 11.904], ["Si", 5.328, 5.176, 12.885], ["W", 7.565, 4.037, 12.917], ["Si", 8.292, 9.198, 12.922], ["Si", 10.708, 8.295, 12.976], ["Si", 1.465, 2.517, 13.197], ["W", 4.658, 7.389, 13.612], ["Si", 3.981, 2.095, 13.622], ["Si", 7.186, 6.598, 13.594], ["W", 6.438, 1.236, 13.842], ["Si", 9.455, 5.595, 14.109], ["Si", 0.418, 0.329, 14.116], ["W", 3.439, 4.56, 14.482], ["Si", 6.429, 8.824, 14.663], ["Si", 5.825, 3.623, 14.778], ["W", 8.891, 7.942, 15.037], ["Si", 8.221, 2.734, 15.084], ["Si", 2.831, 6.965, 15.26], ["W", 2.208, 1.758, 15.461], ["Si", 5.265, 6.03, 15.651], ["Si", 4.637, 0.855, 15.796], ["W", 7.669, 5.1, 15.969], ["Si", 10.721, 9.398, 16.088], ["Si", 1.62, 4.184, 16.247], ["W", 4.656, 8.449, 16.51], ["Si", 4.023, 3.261, 16.601], ["Si", 7.073, 7.507, 16.796], ["W", 6.438, 2.306, 16.954], ["Si", 9.467, 6.582, 17.149], ["Si", 8.842, 1.372, 17.283], ["W", 3.441, 5.642, 17.474], ["Si", 2.798, 0.44, 17.637], ["Si", 5.859, 4.71, 17.81], ["W", 8.893, 8.994, 17.981], ["Si", 8.248, 3.799, 18.11], ["Si", 11.297, 8.053, 18.301], ["W", 2.217, 2.85, 18.461], ["Si", 5.243, 7.133, 18.634], ["Si", 4.634, 1.921, 18.798], ["W", 7.66, 6.195, 18.987], ["Si", 7.023, 0.997, 19.135], ["Si", 10.077, 5.255, 19.307], ["W", 0.996, 0.069, 19.492], ["Si", 4.022, 4.333, 19.637], ["Si", 7.08, 8.599, 19.815], ["W", 6.44, 3.4, 19.981], ["Si", 9.469, 7.676, 20.144], ["Si", 8.854, 2.465, 20.311], ["W", 3.442, 6.738, 20.489], ["Si", 2.802, 1.542, 20.646], ["Si", 5.855, 5.804, 20.821], ["W", 5.217, 0.609, 20.992], ["Si", 8.247, 4.878, 21.152], ["Si", 11.298, 9.144, 21.325], ["W", 2.221, 3.943, 21.489], ["Si", 5.248, 8.219, 21.657]], "upper_crystal": {"fills_the_heights_above_A": 21.741, "vectors_A": [[8.4388, 0.0, 0.0], [3.6668, 9.4709, 0.0], [5.4416, 3.3385, 0.5036]], "atoms_A": [["W", 0.446, 8.987, 17.965], ["Si", 2.863, 8.052, 18.302], ["Si", 5.247, 7.129, 18.635]]}}, "notes_on_the_results": {"doubts": ["In r²SCAN, PBEsol, LAK and PBEsol+SOC: a crystal has few channels. ", "In the transmission's longer slab r²SCAN leaves a force of 0.13 eV/Å on a relaxed atom."]}, "run_times": ["r²SCAN relaxation between two leads, in our DFT code (193 atoms): 801 s on 32 vCPUs (Intel Xeon).", "r²SCAN transmission in our DFT code (407 atoms): 1,135 s on one H100.", "PBEsol transmission in our DFT code (407 atoms): 1,176 s on one H100.", "LAK transmission in our DFT code (407 atoms): 1,275 s on one H100.", "transmission in our DFT code, with no result as it ran out of memory: 262 s on one H100.", "PBEsol+SOC transmission in our DFT code, in which at least one calculation stopped for want of memory: 528 s on 32 vCPUs (Intel Xeon).", "PBEsol+SOC transmission in our DFT code (407 atoms): 7,204 s on one H100."]}